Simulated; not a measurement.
{"formula": "BaPtCd2", "space_group": "Cmcm", "property": "surface energy and work function", "of": {"face": "(0 1 0)", "termination": "Ba, with 2 Cd at 1.14 Å beneath it as cut"}, "method": {"name": "r²SCAN on a slab", "program": "dft", "known_error": "In our r²SCAN tests, work functions were 0.2 eV too low on average and up to 0.7 (37 faces of 16 crystals), and five elements' mean surface energies within 21% of measurement; compounds' are untested."}, "notes": ["The surface stress is rough: in our test on one face of a metal, it went from 0.8 to 1.9 N/m with the mesh and the thickness.", "The cut breaks 21.5 Ba–Cd (3.69 Å) and 5.4 Ba–Pt (3.14 Å) bonds per nm², for the two new faces together.", "The slab is bare and stoichiometric. A learned potential (PET-OMat) chose its cut and starting positions, from which r²SCAN relaxed it. A reconstruction may have been missed, and no other thickness was tried.", "The values leave out spin–orbit coupling."], "values": {"surface_energy_J_per_m2": 0.6, "work_function_eV": 2.23, "tensile_surface_stress_averaged_over_directions_N_per_m": 0.6, "outer_atoms_move_out_from_slab_middle_A": {"Ba": -0.08}}, "structure": {"cell": {"a": 4.492, "b": 11.242, "c": 8.28}, "sites": [["Ba", "4c", 0, 0.0582, 0.25], ["Pt", "4c", 0, 0.7793, 0.25], ["Cd", "8f", 0, 0.34, 0.0563]], "relaxed_in": "r²SCAN", "starting_structure": "a calculated one from the Materials Project", "slab": {"atoms": 24, "thickness_A": 16.9, "surface_cell": {"a": 4.49, "b": 8.28, "gamma": 90.0}}}, "ground_state": {"method": "r²SCAN", "program": "dft", "energy_above_hull_meV_per_atom": 0, "magnetic_order": "none"}, "run_times": {"this_property": ["The learned potential PET-OMat, first guess at the structure, which DFT may not use (8 atoms): 14 s on 4 vCPUs (AMD EPYC).", "The learned potential PET-OMat, screening and relaxations of candidate slabs, 3 runs (at most 112 atoms): from 30 s (1 face) to 3.0 min (13 faces) on 16 vCPUs (AMD EPYC), summing to 4.2 min.", "r²SCAN relaxation in a fixed cell, 3 runs (cell with vacuum): from 32 s (16 atoms, 81 k-points, 4 steps) to 45 s (40 atoms, 20 k-points, 5 steps) on 16 vCPUs (AMD EPYC), summing to 1.9 min.", "r²SCAN single point, 6 runs: from 17 s (8 atoms, 1,352 k-points) to 58 s (8 atoms, 1,015 k-points) on 16 vCPUs, summing to 3.4 min.", "Together these used 2.5 vCPU-hours.", "These runs were for 3 cuts of its faces together."]}}